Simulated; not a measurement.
{"formula": "Sr2Ca2Sb2O", "space_group": "I4/mmm", "property": "electronic permittivity and Born charges", "method": {"name": "HSE06 perturbation theory, with the ions held, on the structure from r²SCAN+rVV10", "program": "dft", "known_error": "In our tests of HSE06 on 19 crystals without moments, the electronic permittivity was typically 2% from the measured one, and at worst 35% too low."}, "notes": ["The indices and the reflectance, at normal incidence, hold well below the gap and above the vibrations, and the polarisability is by Clausius and Mossotti's relation. A single permittivity is a mean over directions, and the single index and the reflectance follow from the mean electronic permittivity. The principal indices are listed lowest first, and the birefringence is their spread.", "Tensors have x along a and y in the plane of a and b, and a Born tensor is that of the atom at its site's listed position, with a row for each direction of the field.", "The structure's stability wasn't tested in HSE06.", "The values leave out spin–orbit coupling.", "The remaining notes are on the crystal's structure and ground state.", "Without spin–orbit coupling, a narrow gap in r²SCAN+rVV10 of a compound of Sb, Te, Hg or Tl can be too wide as well as too narrow.", "With spin–orbit coupling a gap in r²SCAN+rVV10 is usually too narrow, so it needn't be nearer the real one than the gap without."], "caution": "Some of these results are doubtful; see the notes after them.", "values": {"electronic_permittivity": 7.19, "refractive_index": 2.68, "principal_refractive_indices": [2.613, 2.715, 2.715], "birefringence": 0.102, "reflectance_below_the_gap": 0.209, "electronic_polarisability_Å3_per_formula_unit": 30.8, "electronic_permittivity_tensor": [[7.37, 0, 0], [0, 7.37, 0], [0, 0, 6.83]], "born_charges_e": [{"site": "Sr", "mean": 2.33, "tensor": [[2.42, 0, 0], [0, 2.42, 0], [0, 0, 2.15]]}, {"site": "Ca", "mean": 2.22, "tensor": [[2.63, 0, 0], [0, 1.89, 0], [0, 0, 2.14]]}, {"site": "Sb", "mean": -2.99, "tensor": [[-3.03, 0, 0], [0, -3.03, 0], [0, 0, -2.91]]}, {"site": "O", "mean": -3.12, "tensor": [[-3.3, 0, 0], [0, -3.3, 0], [0, 0, -2.76]]}]}, "structure": {"cell": {"a": 4.767, "c": 16.871}, "sites": [["Sr", "4e", 0, 0, 0.1654], ["Ca", "4c", 0, 0.5, 0], ["Sb", "4e", 0, 0, 0.3664], ["O", "2a", 0, 0, 0]], "relaxed_in": "r²SCAN+rVV10", "starting_structure": "a calculated one, made by putting other elements into a structure from the Materials Project or the Crystallography Open Database and relaxing it with the learned potential PET-OMat"}, "ground_state": {"method": "r²SCAN+rVV10", "program": "dft", "energy_above_hull_meV_per_atom": 0, "magnetic_order": "none"}, "notes_on_the_results": {"notes": ["Where the gap without exact exchange is narrow or closed, as it is here, HSE06's electronic permittivity can be far off."]}, "run_times": {"this_property": ["HSE06 single point (7 atoms, 75 k-points): 18 s on 16 vCPUs (AMD EPYC).", "HSE06 DFPT permittivity and Born charges with their ground state (7 atoms, 75 k-points, 144-point k-mesh for the field's response in a reduced basis, 3,168-point k-mesh for the sum of the electric susceptibility, 3×3×3 k-mesh for the exact exchange in that response): 21 min on 32 vCPUs (Intel Xeon).", "Together these used 11 vCPU-hours."]}}